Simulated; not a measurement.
{"formula": "CsRbIn2Pb2", "space_group": "P4mm", "property": "relaxed structure and formation energy", "method": {"name": "r²SCAN", "program": "our DFT code", "known_error": "On alloys and other crystals with few anions or none in our tests, it missed measured formation enthalpies by 0.05 eV per atom and volumes by 1.5% on average. Its competing phases and elements may have used any of our builds. Put on one zero, their energies agreed within 0.13 meV per atom in nine of ten, but about one magnetic run in fifty ended in another state."}, "notes": ["A learned potential took the relaxation's first steps, and DFT finished it. No distortion of lower symmetry was looked for, except any that an order of spins or orbitals brings, so the crystal may be unstable against one.", "The hull is built from a list of measured and predicted phases of these elements, in the same method. Most of those were relaxed by a learned potential and then loosely by DFT, which in a few left the potential's cell as it was.", "Without spin–orbit coupling, which lowers free atoms of Tl, Pb, Bi and Po, the cohesive energy is too high.", "The states at the Fermi level are averaged over about 0.1 eV.", "A label such as Pb1 counts that element's sites, in the structure's order.", "Our list of phases has no other structure of this formula, so none was compared."], "values": {"formation_energy_eV_per_atom": -0.31, "energy_above_hull_meV_per_atom": 8, "cohesive_energy_eV_per_atom": 2.29, "band_gap_eV": 0.0, "states_at_fermi_level_per_eV_per_atom": 0.23, "unenhanced_sommerfeld_coefficient_mJ_per_K2_per_mol_of_atoms": 0.53, "density_g_per_cm3": 6.1, "volume_Å3_per_atom": 39.12, "magnetic_order": "none", "formation_energy_with_spin_orbit_eV_per_atom": -0.336, "band_gap_with_spin_orbit_eV": 0.0, "states_at_fermi_level_with_spin_orbit_per_eV_per_atom": 0.11, "dimensions_of_bonding": 3, "is_polar": true, "nearest_neighbours_Å": {"In–Pb": 3.12, "Rb–Pb": 3.74, "Cs–Pb": 3.81}, "neighbours": {"Cs": "5 Pb (4 at 3.81 and 1 at 4.21 Å), 4 In at 4.06 Å and 4 Rb at 4.70 Å [1 more Pb at 5.04 Å]", "Rb": "5 Pb (4 at 3.74 and 1 at 4.42 Å), 4 In at 3.91 Å and 4 Cs at 4.70 Å [1 more Pb at 4.83 Å]", "In": "4 Pb (2 at 3.12 and 2 at 3.13 Å), 4 In at 3.56 Å, 2 Rb at 3.91 Å and 2 Cs at 4.06 Å", "Pb1": "4 In at 3.13 Å, 4 Rb at 3.74 Å and 1 Cs at 4.21 Å [1 more Cs at 5.04 Å]", "Pb2": "4 In at 3.12 Å, 4 Cs at 3.81 Å and 1 Rb at 4.42 Å [1 more Rb at 4.83 Å]"}, "lowest_mixture_of_other_formulas": [{"formula": "RbInPb", "space_group": "P4/nmm", "share_of_atoms": 0.5, "formation_energy_eV_per_atom": -0.304, "structure_is_from": "Alexandria"}, {"formula": "Cs5InPb8", "space_group": "R-3m", "share_of_atoms": 0.233, "formation_energy_eV_per_atom": -0.349, "structure_is_by_analogy": true}, {"formula": "CsIn3", "space_group": "I-4m2", "share_of_atoms": 0.2, "formation_energy_eV_per_atom": -0.283, "structure_is_from": "the Materials Project"}, {"formula": "CsPb", "space_group": "I4_1/acd", "share_of_atoms": 0.067, "formation_energy_eV_per_atom": -0.406, "structure_is_by_analogy": true}], "energy_above_that_mixture_meV_per_atom": 8}, "structure": {"cell": {"a": 5.038, "c": 9.246}, "sites": [["Cs", "1a", 0, 0, 0], ["Rb", "1b", 0.5, 0.5, 0.3322], ["In", "2c", 0.5, 0, 0.6557], ["Pb", "1a", 0, 0, 0.4553], ["Pb", "1b", 0.5, 0.5, 0.8541]], "relaxed_in": "r²SCAN", "before_relaxation": {"source": "a calculated one from the Open Quantum Materials Database", "space_group": "P4mm", "cell": {"a": 5.079, "c": 9.264}, "sites": [["Cs", "1a", 0, 0, 0], ["Rb", "1b", 0.5, 0.5, 0.3287], ["In", "2c", 0.5, 0, 0.6595], ["Pb", "1a", 0, 0, 0.4562], ["Pb", "1b", 0.5, 0.5, 0.8619]]}}, "notes_on_the_results": {"notes": ["The values with spin–orbit coupling rest on a further run, with no atom moved. All the others leave it out. In our tests on six compounds, our DFT code and VASP differed by 0.01 eV per atom on average in the coupling's effect on the formation energy. The coupling's change in the states at the Fermi level is only rough, above all near a band's edge, since its tetrahedra aren't corrected for the bands' curvature. The states vary steeply with energy near the Fermi level, so their average can be far from the density at that level itself.", "The formation energy is relative to bcc Cs, bcc Rb, tetragonal In and fcc Pb.", "No moments survive from a start with parallel spins.", "Its electrons could fill whole bands, but these overlap the next by at least 0.76 eV."]}, "run_times": {"relaxation_and_ground_state": ["The learned potential PET-MAD, first guess at the structure, which DFT may not use (6 atoms): 9 s on 4 vCPUs (Intel Xeon).", "Our DFT code, r²SCAN single point, 3 runs (6 atoms): from 16 s (75 k-points, spin-polarised) to 26 s (150 k-points, spin-polarised, light settings) on 4 vCPUs (Intel Xeon), summing to 60 s.", "Our DFT code, r²SCAN relaxation (6 atoms, 192 k-points, 6 steps): 52 s on 4 vCPUs (Intel Xeon).", "Our DFT code, r²SCAN relaxation (6 atoms, 384 k-points, 5 steps): 9 s on 16 vCPUs (AMD EPYC).", "Our DFT code, r²SCAN single point with band energies (6 atoms, 192 k-points, bands at 108 k-points): 38 s on 4 vCPUs (Intel Xeon).", "Our DFT code, r²SCAN single point with density of states (6 atoms, 72 k-points, 576-point k-mesh for the density of states): 19 s on 4 vCPUs (Intel Xeon).", "Our DFT code, r²SCAN+SOC single point with density of states (6 atoms, 72 k-points, 576-point k-mesh for the density of states): 14 s on 16 vCPUs (Intel Xeon).", "Together these used 18 vCPU-minutes."]}}